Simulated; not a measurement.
{"formula": "CoPt", "space_group": "Cmcm", "property": "Bader charges", "method": {"name": "r²SCAN, with Bader's analysis of the density", "program": "our DFT code", "known_error": "In our tests on over 100 crystals, our DFT code's and VASP's mean charges of an element differed by 0.01 e in the median, and by about 0.3 e at most, in perchlorates, where our DFT code's match a calculation with all the electrons."}, "notes": ["A Bader charge is not an oxidation state: in a salt it's usually smaller, and in an alloy it also counts how the atoms share the space.", "Our own script averages the atoms' charges, and gives any maximum of the density on a bond between two like atoms of a non-metal or metalloid to those atoms.", "Electrons between the atoms, as in an electride, count as an atom's unless the density has a maximum there.", "The values leave out spin–orbit coupling.", "The remaining notes are on the crystal's structure and ground state.", "r²SCAN puts the magnetic metals Cr, Fe and Co too low in energy beside many of their compounds, so one that has been made can seem unstable, most of all where that element is among its competing phases.", "r²SCAN can give a metal moments that are too large, or that the real one lacks, and can choose the wrong order."], "caution": "The crystal's structure or ground state is in some doubt; see the notes after the results.", "structure": {"cell": {"a": 2.682, "b": 9.805, "c": 4.053}, "sites": [["Co", "4c", 0, 0.0648, 0.25], ["Pt", "4c", 0, 0.3307, 0.25]], "relaxed_in": "r²SCAN", "starting_structure": "a calculated one from the Alexandria database"}, "values": {"mean_charges_e": {"Co": 0.51, "Pt": -0.51}, "mean_basin_volumes_Å3": {"Co": 9.9, "Pt": 16.7}}, "ground_state": {"method": "r²SCAN", "program": "our DFT code", "energy_above_hull_meV_per_atom": 24, "magnetic_order": "ferromagnetic"}, "notes_on_the_results": {"notes": ["The remaining notes are on the crystal's structure and ground state.", "Another structure of this formula, a measured one (COD 1525472) in space group P4/mmm, lies 22 meV per atom below the crystal."]}, "run_times": {"this_property": ["Our DFT code, r²SCAN single point with Bader charges (4 atoms, 3,888 k-points, spin-polarised): 49 s on 16 vCPUs (AMD EPYC)."]}}